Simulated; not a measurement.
{"material": "amorphous As₃₃Sb₃₂Te₃₅", "nominal_atomic_percent": {"As": 33.0, "Sb": 32.0, "Te": 35.0}, "how_its_cells_were_made": "A learned potential (a NEP) cooled 6 melts of about 100 atoms (starting temperature 1200 K) at 0.7 to 2.1 K/ps, under 0.3 GPa, and another, PET-MAD, annealed them. VASP, in r²SCAN+rVV10 without spin, then relaxed each glass's atoms and volume at 0 K. The melts were cooled under a load, which was chosen to bring six trial glasses near their measured densities. So fast a quench leaves more disorder than a real glass has, and the composition may really crystallise or unmix.", "cell": "Number 6 of 6. One cell's values scatter about the glass's.", "atoms_in_the_cell": {"As": 34, "Sb": 32, "Te": 35}, "structure": {"method": "A learned potential's quench, last relaxed in r²SCAN+rVV10 by our DFT code.", "cubic_cell_side_angstrom": 14.789, "positions_angstrom": {"As": [[10.52, 10.63, 13.01], [8.69, 10.32, 5.81], [4.95, 7.3, 6.24], [6.41, 12.47, 3.89], [6.45, 10.94, 6.76], [1.54, 6.85, 7.29], [0.54, 0.89, 0.27], [5.42, 9.38, 4.96], [11.54, 12.94, 10.96], [0.18, 14.28, 2.3], [5.19, 7.4, 2.25], [11.9, 14.61, 9.11], [7.36, 6.81, 5.88], [2.61, 14.0, 2.08], [14.56, 4.67, 0.39], [9.65, 13.85, 5.45], [1.51, 7.38, 4.81], [9.07, 1.03, 4.03], [2.22, 12.0, 0.65], [4.35, 6.54, 0.11], [8.83, 12.02, 4.01], [14.6, 14.11, 13.29], [14.25, 12.18, 0.06], [6.11, 4.88, 14.39], [9.22, 13.72, 11.45], [6.58, 1.16, 4.32], [3.1, 12.59, 4.08], [6.26, 14.01, 5.84], [6.0, 9.19, 8.48], [6.51, 2.83, 11.07], [6.15, 14.42, 2.38], [8.03, 7.87, 8.05], [7.69, 8.67, 4.23], [3.78, 14.17, 5.88]], "Sb": [[1.05, 1.61, 7.8], [12.17, 3.46, 9.23], [3.63, 12.31, 7.87], [7.95, 12.82, 9.24], [2.98, 1.95, 3.72], [14.64, 8.81, 8.21], [12.53, 5.56, 6.03], [13.99, 9.93, 13.29], [10.15, 4.22, 0.32], [9.43, 3.28, 6.18], [3.71, 9.5, 2.78], [7.36, 5.75, 9.62], [10.16, 1.6, 10.15], [3.58, 9.84, 12.99], [8.34, 6.09, 1.56], [12.6, 7.54, 2.66], [5.06, 2.11, 8.92], [1.2, 6.75, 11.66], [0.71, 12.07, 5.16], [5.86, 8.03, 13.1], [9.86, 9.12, 10.79], [13.17, 2.36, 0.85], [6.36, 0.49, 12.43], [12.17, 4.58, 11.96], [4.46, 3.9, 12.41], [1.4, 8.24, 14.19], [11.85, 11.33, 3.08], [5.53, 2.85, 1.21], [0.55, 11.38, 11.21], [3.81, 5.88, 4.13], [2.28, 13.07, 12.89], [8.74, 14.52, 1.65]], "Te": [[12.15, 13.73, 4.59], [8.31, 12.05, 13.39], [0.52, 4.14, 12.73], [4.77, 6.46, 10.72], [10.08, 8.89, 0.15], [11.98, 1.95, 13.12], [7.04, 4.3, 3.33], [14.59, 10.5, 2.99], [7.21, 10.32, 10.66], [14.7, 4.88, 7.77], [5.39, 13.61, 10.2], [7.43, 9.66, 0.54], [2.32, 10.13, 6.43], [10.23, 5.38, 8.06], [12.03, 2.33, 6.08], [8.22, 1.91, 14.72], [13.96, 1.15, 10.11], [9.36, 5.08, 12.56], [12.46, 6.3, 0.0], [10.31, 6.23, 3.75], [4.85, 11.39, 0.98], [2.81, 3.98, 1.74], [14.57, 5.68, 3.72], [2.56, 9.63, 10.34], [12.54, 8.46, 6.39], [0.21, 1.55, 3.97], [11.76, 12.78, 0.61], [3.11, 3.42, 6.05], [11.15, 11.05, 9.16], [5.93, 4.44, 7.53], [13.44, 7.56, 10.66], [3.97, 1.15, 13.73], [8.34, 1.33, 8.05], [1.38, 13.7, 8.83], [2.5, 3.1, 9.78]]}}, "density": {"method": "The volume that VASP's r²SCAN+rVV10 gave after the learned potential's quench.", "known_error": "It was about 4% under the measured density in 32 chalcogenide glasses and films.", "g_per_cm3": 5.6}, "thermal_conductivity": {"method": "Calculated by the harmonic theory of Allen and Feldman, in r²SCAN+rVV10 without spin, by our plane-wave PAW DFT code. That relaxed the cell's atoms again at its volume, to 0.003 eV/Å, and found its force constants by perturbation theory, at 300 eV and Γ. They were interpolated to 4×4×4 wavevectors. The long-ranged forces of the Born charges are left out in this cell, where the filled and empty levels at that k-point, which may be a defect's, lie within 0.5 eV, and the levels there are smeared by 0.05 eV. A mode's diffusivity sums its couplings to the others by the heat flux, and we gave that sum's delta function a Gaussian's standard deviation of 0.32 meV, which is four spacings of the lower half of the modes. The modes have Bose–Einstein statistics, and the structure is frozen at every temperature. Anharmonicity, the long free paths of sound waves, any electrons' heat and a film's interfaces are left out.", "known_error": "It usually reads low, and it failed its check on changes. For about 35 chalcogenide glasses and films at room temperature, it gave a median of about 0.75 of the measured value, and 0.6 to 1.15 for eight in ten. Most bulk selenides read about 0.7, as did Ge₂Sb₂Te₅, the best-measured film, while one laboratory's films and two Te-rich glasses mostly read high. It followed the changes among bulk Ge–Ga–Se glasses, but among like tellurides it did worse than assuming none. Other temperatures are unchecked, and many such glasses soften or crystallise below 600 K.", "cautions": ["Some of these results are doubtful; see the notes after them."], "at_300_k_w_per_m_k": 0.16, "along_x_y_and_z_at_300_k_w_per_m_k": [0.186, 0.152, 0.142], "by_temperature_w_per_m_k": {"100 K": 0.15, "150 K": 0.156, "200 K": 0.158, "250 K": 0.159, "300 K": 0.16, "400 K": 0.161, "500 K": 0.161, "600 K": 0.161}, "notes_on_the_results": {"cautions": ["In this cell, halving or doubling the Gaussian changes the value at 300 K by 11%.", "In this cell, halving or doubling the Gaussian changes the value at 100 K by 12%."]}}, "notes_on_the_results": {"remarks": ["1 of the 6 melts showed Bragg peaks at first, and ended amorphous only when cooled again, faster."]}, "run_times": ["r²SCAN+rVV10 relaxation, perturbation theory and Allen–Feldman sums in our DFT code (101 atoms): 2,909 s on 16 vCPUs (AMD EPYC)."]}